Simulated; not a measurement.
{"formula": "La2AgAu3Zn4", "space_group": "P-4m2", "property": "plasma frequency and Fermi velocity", "method": {"name": "r²SCAN", "program": "The DFT code and BoltzTraP2 26.3.1", "known_error": "In our tests on 28 metals, its plasma frequencies missed the measured ones by 13% in the median and were mostly too high, most of all in the magnets Fe and FeSn, at 1.7 and 2.6 times the measured."}, "notes": ["BoltzTraP2 interpolated the bands from 654 irreducible k-points. The sums over the Fermi surface are at 300 K, without spin–orbit coupling. The plasma frequency is Drude's, unscreened. All electrons are taken to have one mean free path λ, which isn't calculated. Correlations that make electrons heavier are left out."], "structure": {"cell": {"a": 4.329, "c": 11.048}, "sites": [["La", "2g", 0, 0.5, 0.2553], ["Ag", "1a", 0, 0, 0], ["Au", "1b", 0.5, 0.5, 0], ["Au", "2g", 0, 0.5, 0.6356], ["Zn", "1c", 0.5, 0.5, 0.5], ["Zn", "1d", 0, 0, 0.5], ["Zn", "2g", 0, 0.5, 0.868]], "relaxed_in": "r²SCAN", "starting_structure": "a calculated one from the Alexandria database"}, "values": {"plasma_frequency_eV": 4.6, "rms_fermi_velocity_1e5_m_per_s": 5.07, "resistivity_times_mean_free_path_1e-16_ohm_m2": 12.6, "lowest_plasma_frequency_eV": 3.19, "highest_plasma_frequency_eV": 5.16, "resistivity_times_mean_free_path_along_best_axis_1e-16_ohm_m2": 9.92, "resistivity_times_mean_free_path_along_worst_axis_1e-16_ohm_m2": 27.0}, "ground_state": {"method": "r²SCAN", "program": "dft", "energy_above_hull_meV_per_atom": 17, "magnetic_order": "none"}, "notes_on_the_results": {"notes": ["The plasma frequency is 5.16 eV in the ab plane and 3.19 along c, with a root mean square of 4.60. On their own k-mesh, these sums have 0.65 states per eV and atom at the Fermi level.", "The resistivity times λ is 9.92 × 10⁻¹⁶ Ω m² in the ab plane and 27.0 along c, with a harmonic mean of 12.6."]}, "run_times": {"this_property": ["r²SCAN single point with band energies (10 atoms, 256 k-points, bands at 50 k-points): 32 s on 4 vCPUs (AMD EPYC).", "r²SCAN single point with band energies, 6 runs (10 atoms, 256 k-points): from 17 s (bands at 105 k-points) to 64 s (bands at 320 k-points) on 16 vCPUs, summing to 3.5 min.", "BoltzTraP2, band interpolation and Boltzmann transport, 4 runs (10 atoms, 10 bands): from 5 s (50 irreducible k-points) to 9 s (654 irreducible k-points) on 4 vCPUs (AMD EPYC), summing to 25 s.", "Together these used 59 vCPU-minutes."]}}